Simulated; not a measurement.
{"material": "amorphous Zr₂₉Pb₂₃Bi₁₇Te₃₁ oxide", "family": "optical oxide films and glasses", "design": {"base": "Pb", "second": "Te", "second_percent": 31, "third": "Zr", "third_percent": 29, "fourth": "Bi", "fourth_percent": 17}, "nominal_atomic_percent": {"Bi": 6.33, "O": 62.76, "Pb": 8.57, "Te": 11.55, "Zr": 10.8}, "method": "One cell of this glass, which learned potentials quenched from the melt and DFT then relaxed. One cell's values scatter about the glass's. Springs kept the hot anions from pairing. So fast a quench leaves more disorder than a real glass has, and the composition may really crystallise or unmix. VASP then calculated the cells in r²SCAN+rVV10 at one k-point, without spin. A cell counts as relaxed if no force is over 0.15 eV/Å. A learned potential proposes how the ions follow a strain or a field, and directions in which it slides are pinned. That can leave one cell's modulus a fifth too high. The moduli are Voigt's averages, an upper bound. Neighbours are counted within 1.32 times the cation's usual distance to its three nearest anions, and their means are over the cations. The mean bond length averages each kind of bond's median. The formation energy is from the elements' crystals and molecules, whose runs had their own cutoff and k-meshes, with no correction. The electrons' responses are plain r²SCAN's. ε∞ and the Born charges are from our DFT code, by perturbation theory on a 3×3×3 mesh, and the ions' part of κ from its r²SCAN+rVV10 forces at one k-point. For the charges and the ions' part, our DFT code first relaxed each cell's atoms and volume again, in r²SCAN+rVV10. ε∞, the other values and any relaxed structure shown are of the cells as VASP had relaxed them. The spectrum is VASP's, of independent electrons on a 2×2×2 mesh, with the empty bands raised by HSE06's shift. Tauc's line is fitted where α is 30,000 to 200,000 per cm, and no gap is given where it ends well below the cells' lowest transitions. The index is at 633 nm, from our DFT code's ε∞, with that spectrum's dispersion.", "check_against_measurements": {"summary": "Against measurements on dense films and bulk glasses of oxides and oxynitrides, this method's mean error, and its root-mean-square error in a change, were: density 1% low and 5% (45 cases); Young's modulus 18% low and 21% (29 cases); index 1% high and 3% (34 cases); dielectric constant κ 3% low and 37% (76 cases); Tauc gap 13% low and 23% (31 cases, and 1 with no value). Over amorphous materials of all sorts, they were 1% high and 2% for 50 bond lengths, and 1% high and 13% for 53 coordination numbers. No formation energy or thermal conductivity was compared. Those cases had ε∞, the Born charges and the forces from VASP, so the index and κ with our DFT code's haven't been compared with measurements.", "properties": {"density": {"bar": "met", "least_change_taken_as_resolved": "12%"}, "Young's modulus": {"bar": "missed, with an error in a change of 21% (23% among films), against a bar of 11% and 64% for predicting no change", "least_change_taken_as_resolved": "26%"}, "refractive index": {"bar": "missed, with an error in a change of 4.1% among films, against a bar of 3.5% and 19% for predicting no change", "least_change_taken_as_resolved": "7%"}, "dielectric constant κ": {"bar": "missed, with an error in a change of 37% (45% among films), against a bar of 15% and 90% for predicting no change", "least_change_taken_as_resolved": "57%"}, "Tauc gap": {"bar": "missed, with an error in a change of 23%, against a bar of 9% and 39% for predicting no change", "least_change_taken_as_resolved": "26%"}, "mean bond length": {"bar": "missed, with an error in a change of 2.7% among films, against a bar of 2% and 22% for predicting no change", "least_change_taken_as_resolved": "4%"}, "mean coordination number": {"bar": "missed, with an error in a change of 13% (15% among films), against a bar of 10% and 69% for predicting no change", "least_change_taken_as_resolved": "17%"}}}, "atoms_in_the_cell": {"Bi": 6, "O": 61, "Pb": 8, "Te": 11, "Zr": 11}, "density_g_per_cm3": 6.491, "youngs_modulus_gpa": null, "mean_coordination": 4.972, "mean_bond_length_angstrom": 2.166, "formation_energy_ev_per_atom": -2.024, "static_dielectric_constant": 21.204, "refractive_index": 2.217, "tauc_gap_ev": 3.396, "bulk_modulus_gpa": null, "shear_modulus_gpa": null, "electronic_dielectric_constant": 4.629, "hse06_gap_between_levels_at_gamma_ev": 3.73, "failures": [], "structure_from_the_learned_potential": {"cubic_cell_side_angstrom": 11.816, "positions_angstrom": {"Bi": [[10.427, 0.709, 6.792], [1.116, 8.217, 3.603], [8.011, 2.903, 0.743], [7.667, 5.928, 9.889], [10.472, 3.758, 8.974], [7.984, 3.482, 6.544]], "O": [[7.095, 11.152, 3.385], [5.97, 4.386, 2.034], [2.952, 4.177, 8.389], [0.153, 7.275, 5.262], [11.081, 9.031, 3.189], [8.222, 8.239, 7.825], [1.999, 1.633, 0.565], [6.563, 6.905, 0.902], [1.973, 10.674, 10.76], [0.442, 7.028, 0.37], [1.662, 0.046, 7.402], [11.071, 8.255, 7.738], [10.158, 0.06, 3.254], [6.055, 9.81, 8.833], [1.494, 2.366, 4.303], [1.135, 0.03, 2.656], [7.501, 9.031, 5.6], [7.205, 5.492, 7.784], [9.877, 2.026, 0.21], [9.293, 10.136, 1.046], [0.618, 5.69, 7.551], [7.934, 2.247, 2.81], [5.383, 3.475, 6.951], [9.815, 4.539, 7.101], [7.423, 4.437, 4.651], [8.586, 3.934, 9.916], [5.751, 10.69, 5.855], [1.522, 7.607, 9.364], [6.732, 1.742, 5.122], [4.196, 0.439, 11.755], [4.844, 2.341, 9.384], [5.248, 7.707, 7.233], [9.576, 2.08, 5.423], [3.232, 8.252, 11.636], [4.153, 3.566, 4.328], [1.777, 5.119, 3.812], [0.342, 2.54, 7.277], [9.628, 1.834, 8.398], [1.021, 9.703, 1.204], [6.208, 9.845, 0.966], [6.947, 1.158, 0.329], [10.248, 6.619, 10.201], [8.294, 8.524, 10.738], [7.681, 8.354, 3.072], [5.184, 1.53, 2.588], [5.536, 7.032, 9.94], [11.732, 0.236, 0.355], [9.158, 10.613, 8.64], [9.45, 7.167, 1.193], [6.189, 6.808, 4.679], [11.307, 9.45, 10.383], [3.099, 0.184, 4.892], [8.84, 6.705, 5.162], [8.737, 11.379, 5.9], [1.419, 9.937, 4.858], [0.271, 3.27, 11.135], [3.821, 10.721, 1.974], [2.011, 1.75, 9.468], [6.991, 0.433, 7.919], [3.531, 3.995, 11.384], [6.332, 4.615, 11.137]], "Pb": [[4.398, 8.543, 1.629], [3.109, 10.301, 6.398], [0.163, 11.583, 9.845], [11.556, 4.842, 5.559], [5.249, 1.086, 6.687], [1.794, 5.047, 10.248], [10.076, 8.756, 5.355], [8.155, 0.657, 9.816]], "Te": [[10.617, 6.131, 0.188], [4.847, 4.1, 8.619], [4.795, 8.425, 8.96], [2.602, 3.574, 3.257], [0.978, 7.521, 7.496], [2.087, 1.922, 7.568], [6.304, 9.635, 4.237], [1.271, 0.316, 4.494], [11.741, 2.16, 0.799], [7.701, 6.322, 3.648], [5.302, 5.494, 0.627]], "Zr": [[3.43, 2.093, 10.911], [6.023, 2.975, 3.656], [7.92, 8.714, 0.878], [7.486, 10.365, 7.326], [8.514, 0.783, 4.134], [7.095, 7.076, 6.594], [1.369, 8.694, 11.181], [10.951, 10.631, 1.894], [2.289, 11.402, 0.875], [9.705, 8.758, 9.369], [5.604, 0.04, 1.363]]}}, "structure_relaxed_by_dft": {"cubic_cell_side_angstrom": 11.721, "positions_angstrom": {"Bi": [[10.314, 0.679, 6.796], [1.166, 8.092, 3.526], [7.959, 3.006, 0.735], [7.61, 5.917, 9.889], [10.432, 3.753, 8.932], [7.89, 3.406, 6.543]], "O": [[6.995, 11.063, 3.363], [5.845, 4.358, 2.016], [2.935, 4.254, 8.219], [0.188, 7.186, 5.236], [10.997, 8.865, 3.115], [8.178, 8.103, 7.778], [1.964, 1.662, 0.526], [6.578, 6.8, 0.835], [1.991, 10.628, 10.629], [0.513, 6.968, 0.368], [1.626, 0.09, 7.375], [11.059, 8.167, 7.645], [10.089, 0.002, 3.268], [6.024, 9.696, 8.823], [1.431, 2.344, 4.271], [1.137, 0.031, 2.634], [7.438, 8.941, 5.566], [7.131, 5.389, 7.788], [9.711, 1.817, 0.389], [9.226, 10.081, 0.987], [0.563, 5.584, 7.476], [7.796, 2.232, 2.805], [5.332, 3.484, 6.855], [9.674, 4.553, 7.074], [7.328, 4.41, 4.655], [8.627, 3.933, 10.075], [5.66, 10.575, 5.83], [1.564, 7.468, 9.238], [6.641, 1.721, 5.121], [4.178, 0.46, 11.645], [4.802, 2.404, 9.264], [5.222, 7.613, 7.227], [9.492, 2.081, 5.39], [3.317, 8.304, 11.408], [4.032, 3.575, 4.316], [1.69, 5.086, 3.706], [0.281, 2.534, 7.201], [9.489, 1.851, 8.385], [1.084, 9.591, 1.189], [6.196, 9.79, 0.912], [6.824, 1.308, 0.243], [10.25, 6.538, 10.127], [8.261, 8.41, 10.617], [7.622, 8.281, 3.037], [5.073, 1.537, 2.584], [5.48, 6.959, 9.914], [11.669, 0.199, 0.363], [9.165, 10.483, 8.5], [9.435, 7.094, 1.167], [6.12, 6.756, 4.624], [11.272, 9.381, 10.272], [3.061, 0.222, 4.872], [8.788, 6.638, 5.107], [8.618, 11.296, 5.86], [1.438, 9.845, 4.785], [0.075, 3.129, 11.004], [3.831, 10.66, 1.963], [2.0, 1.859, 9.359], [6.954, 0.421, 7.939], [3.505, 4.045, 11.272], [6.243, 4.543, 11.048]], "Pb": [[4.384, 8.499, 1.57], [3.122, 10.229, 6.36], [0.185, 11.55, 9.724], [11.346, 4.73, 5.49], [5.192, 1.086, 6.742], [1.719, 5.035, 10.036], [10.023, 8.695, 5.296], [8.146, 0.579, 9.887]], "Te": [[10.61, 6.049, 0.202], [4.813, 4.157, 8.507], [4.733, 8.351, 8.942], [2.526, 3.531, 3.201], [1.021, 7.383, 7.343], [2.05, 1.966, 7.459], [6.231, 9.546, 4.223], [1.238, 0.295, 4.467], [11.582, 2.1, 0.818], [7.638, 6.26, 3.617], [5.22, 5.468, 0.602]], "Zr": [[3.433, 2.128, 10.82], [5.919, 2.972, 3.671], [7.88, 8.631, 0.85], [7.435, 10.272, 7.302], [8.431, 0.789, 4.1], [7.041, 6.961, 6.561], [1.398, 8.631, 11.038], [10.882, 10.513, 1.882], [2.299, 11.342, 0.844], [9.698, 8.636, 9.256], [5.589, 0.085, 1.357]]}}, "notes_on_the_results": {"why_null": "Values of youngs_modulus_gpa, bulk_modulus_gpa and shear_modulus_gpa that aren't known to be sound are left out."}, "run_times": ["r²SCAN response to a field in our DFT code, 8 runs (97 to 102 atoms): 37 to 48 s each on one H100.", "r²SCAN+rVV10 relaxation in our DFT code, 4 runs (97 to 102 atoms): 77 to 289 s each on 8 vCPUs (AMD EPYC, Intel Xeon).", "r²SCAN+rVV10 force constants in our DFT code, along moves proposed by the learned potential PET-MAD-S 1.6, 4 runs (97 to 102 atoms): 167 to 487 s each on 8 vCPUs (AMD EPYC, Intel Xeon)."]}